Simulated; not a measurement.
{"fragment": "SiH3CH2CHCH2", "formula": "SiC3H8", "face": "NiSi(111)", "about": "Part of a network of reactions for the thermal atomic layer deposition of NiSi on itself. The slab was cut from the crystal at rev-vdW-DF2's lattice (a = 5.156, b = 3.364, c = 5.600 Å), and is 8.2 Å thick, with its lowest 57% of atoms held and Ni and Si outermost. In rev-vdW-DF2 it had the lowest surface energy, by only 1 to 3%, of 39 endings of 9 low-index faces that aren't polar, each in its smallest cell, at chemical potentials midway between those of the film's equilibria with its two neighbouring solids. In rev-vdW-DF2's tests of this slab with Cl, CO and an adatom, a finer k-mesh than the energies' moved an energy of adsorption by up to 0.01 eV (0.8%), a wider cell (where the site was the same) by 0.009 eV (0.7%), and more held layers by 0.03 eV (2.3%), where the percentages are of those energies' mean size.", "method": "Plane-wave PAW DFT. rev-vdW-DF2 made the structures and vibrations, from starts that learned potentials proposed, and r²SCAN+rVV10, optB88-vdW and RPBE are single points on those structures. optB88-vdW is close kin to rev-vdW-DF2, so their agreement shows little, and RPBE has no dispersion, so it binds large fragments too weakly. A star marks what is adsorbed. Each fragment is alone in its cell on a clean face, where a film that grows is crowded and rough. Energies are electronic, with no zero-point energy unless they say so. The slab is Ni42Si48, with its lowest 51 atoms held, in a cell of 1.16 nm² by 27.5 Å, with a dipole correction. Its k-mesh is 2×2 shifted for structures and 3×3 shifted for energies, which are extrapolated from a Gaussian smearing of 0.2 eV. Each energy had a search for lower electronic states. rev-vdW-DF2's also tested for a magnet, and the other methods have spin only where it found one. Free molecules and solids were relaxed in rev-vdW-DF2 too, in cells and meshes of their own, and each method has one cutoff for them and the slab. Atoms count as bonded within 1.22 times the sum of their covalent radii plus 0.1 Å, and hollows of different stacking aren't told apart. Wavenumbers are with the slab held still, so by the reduced mass the stretch of a bond to one of its atoms is too low, by up to about half where that atom is much the lighter.", "search": "The learned potential PET-MAD relaxed 112 starts, which were made by bringing the free molecule down onto the face, and as that could put its centre on the slab, 24 more that were docked. It then tried 64 changes to the lowest. Another learned potential relaxed 144 more starts. DFT relaxed 5 of the proposed structures.", "known_errors": ["Against 9 binding energies of H, O and small molecules on Ru, Rh and Ir, derived from measurements, the mean absolute error was 0.33 eV (29% of the mean size) in rev-vdW-DF2, 0.49 (43%) in r²SCAN+rVV10, 0.33 (29%) in optB88-vdW and 0.29 (25%) in RPBE. In rev-vdW-DF2, all of them were too strong. RPBE's error is mostly that of NH₃ and two alkanes, which it binds too weakly or not at all. In rev-vdW-DF2, 7 differences between them of over 0.2 eV (0.61 on average) were 25% off, and 100% had the right sign. So rev-vdW-DF2 missed our pass mark (0.2 eV and 25%, with differences under 50% off and 85% right in sign). Trends between faces are barely tested. No measured case had a halogen, a precursor or a large ligand, or was on Mo or a compound.", "A random 75 early fragments were searched again, about three times as hard and from another seed. In rev-vdW-DF2 that found a state over 0.1 eV lower (3% of a mean formation energy) in 6 of them, by at most 0.8 eV. The larger ones among them had had about 50 to 65 starts on PET-MAD, where later ones have 112."], "first_starts_that_became_something_else_on_PET-MAD": {"SiH2CH2CHCH2* + H*": 2}, "adsorption_energy_eV": {"reaction": "SiH3CH2CHCH2(g) → SiH3CH2CHCH2*", "rev-vdW-DF2": -1.73, "r²SCAN+rVV10": -1.96, "optB88-vdW": -1.76, "RPBE": -0.73, "range": "1.23 eV, 80% of their mean size (0.23 eV without RPBE)", "signs": "agree"}, "formation_energy_eV": {"reaction": "3 CH4(g) + SiH4(g) → SiH3CH2CHCH2* + 4 H2(g)", "rev-vdW-DF2": 1.31, "r²SCAN+rVV10": 1.44, "optB88-vdW": 1.25, "RPBE": 2.64, "range": "1.39 eV, 84% of their mean size (0.19 eV without RPBE)", "signs": "agree"}, "desorption": {"about": "Whole, by detailed balance with an ideal gas, assuming that every collision sticks with no barrier, on 15 sites a nm². It may react sooner. The adsorbate's atoms vibrate harmonically on a rigid slab, with imaginary modes and those under 50 cm⁻¹ raised to that, which understates the entropy of what is loosely bound.", "°C": [200, 300, 400], "rev-vdW-DF2_zero_point_change_on_adsorbing_eV": 0.04, "free_energy_of_adsorption_at_10_Pa_eV": {"rev-vdW-DF2": [-0.3, -0.01, 0.27], "r²SCAN+rVV10": [-0.54, -0.25, 0.04], "optB88-vdW": [-0.33, -0.04, 0.25], "RPBE": [0.69, 0.98, 1.27]}, "log10_rate_constant_per_s": {"rev-vdW-DF2": [0.7, 3.8, 6.0], "r²SCAN+rVV10": [-1.8, 1.8, 4.2], "optB88-vdW": [0.5, 3.6, 5.7], "RPBE": [11.3, 12.6, 13.4], "range": [13.1, 10.8, 9.2], "range_without_RPBE": [2.5, 2.0, 1.8]}}, "in_rev-vdW-DF2": {"bonded": "C to 1 Si (×2)", "bonds_to_the_slab_Å": {"C1–Si(s)": [1.95], "C4–Si(s)": [1.94]}, "own_bonds_Å": {"C1–C4": 1.54, "C4–C6": 1.54, "C6–Si9": 1.9, "Si9–H10": 1.49, "Si9–H11": 1.49, "Si9–H12": 1.5}, "bader_charge_e": -1.16, "bader_charges_e": {"C1": -0.61, "C4": -0.58, "C6": -0.67, "Si9": 2.64}, "work_function_eV": {"clean": 4.92, "with_it": 4.6}, "largest_move_of_a_slab_atom_Å": 0.38, "wavenumbers_cm-1": "41 76 115 144 161 181 284 357 438 512 541 610 673 733 805 897 908 923 934 993 1028 1056 1101 1188 1203 1264 1370 1393 2125 2151 2154 2898 2903 2911 2941 2965", "poses_and_their_eV_above_it_on_the_structures_mesh": [["C to 1 Si (×2)", 0.0], ["C to 1 Si (×2)", 0.03], ["C to 1 Si (×2)", 0.08]], "structure_Å": "C1 0.00 0.00 1.70; H2 -0.70 0.55 2.35; H3 0.02 -1.04 2.06; C4 1.41 0.61 1.79; H5 1.31 1.70 1.94; C6 2.24 0.01 2.95; H7 1.65 0.11 3.88; H8 2.37 -1.07 2.79; Si9 3.94 0.77 3.28; H10 3.89 2.26 3.16; H11 4.36 0.40 4.67; H12 4.98 0.25 2.33; Si(s) -0.82 -0.08 -0.07; Si(s) 2.26 0.52 0.05"}, "doubts": ["Some of these results are doubtful; see the notes after them."], "notes_on_the_results": {"doubts": ["In DFT 1 of its 5 starts didn't stay whole, and the lowest of those became SiH2CH2CHCH2* + H*, so this minimum may be a high and short-lived one, whose energy is no guide to how strongly the face binds it."]}, "run_times": ["a search for a fragment's poses with the learned potential PET-MAD (102 atoms): 920 s on 16 vCPUs (AMD EPYC).", "relaxations with a learned potential, and not DFT (102 atoms): 24 s on one shared H100.", "rev-vdW-DF2 relaxation of a slab, 6 runs (90 to 102 atoms): 40 to 393 s each on 16 vCPUs (AMD EPYC).", "rev-vdW-DF2 single point on a slab, with a search for lower electronic states, 3 runs (90 to 102 atoms): 25 to 306 s each on 16 vCPUs (AMD EPYC).", "r²SCAN+rVV10 single point on a slab, with a search for lower electronic states, 2 runs (90 to 102 atoms): 171 to 233 s each on 16 vCPUs (AMD EPYC).", "optB88-vdW single point on a slab, with a search for lower electronic states, 2 runs (90 to 102 atoms): 38 to 76 s each on 16 vCPUs (AMD EPYC).", "RPBE single point on a slab, with a search for lower electronic states, 2 runs (90 to 102 atoms): 40 to 59 s each on 16 vCPUs (AMD EPYC).", "rev-vdW-DF2 force constants of an adsorbate by finite differences in the DFT code, 2 runs (102 atoms): 650 to 896 s each on 16 vCPUs (AMD EPYC)."]}